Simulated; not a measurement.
{"material": "amorphous SiO₂/largely crystalline HfO₂ with an oxide layer of 75% Na and 25% Dy", "family": "dipole layers between amorphous silica and largely crystalline hafnia", "design": {"dopant": "Na", "codopant": "Dy", "share": 25}, "added_cations_1e14_per_cm2": {"Dy": 1.81, "Na": 5.44}, "method": "Learned potentials made this structure. NEP89 quenched the two films, and PET-MAD relaxed them, and then, with every mass set to 25 u, melted the middle of the stack at 5000 K, held it at 3200 K for 4.5 ps, cooled it to 1400 K in 9 ps and then to 100 K, and relaxed it. r²SCAN in our DFT code at 500 eV (PAW, Γ point, dipole correction) then relaxed it for up to 12 steps, towards 0.12 eV/Å. Atoms tagged 0 stayed where the potentials put them, and those tagged 2 moved as one body. The undoped stacks' and crystalline oxides' values were calculated beforehand in our DFT code, with the same PAW files. A threshold shift is the vacuum step of a blank, which is the same stack with a layer of HfO₂, less this stack's. The learned potential is poor for open 4f shells, so it melted Y in place of Dy, and only the DFT relaxation tells the two apart. There Dy is trivalent, with its 4f electrons held in the core, so their levels are left out of the gap.", "check_against_measurements": "This method missed its check: for six elements, differences between mean shifts were 0.32 V off, where 0.25 was allowed and predicting no change gives 0.44. That supports a large change's direction, and not its size. The other quantities are unchecked. Measured with Dy alone, in other stacks: about −0.25 V from a 1 nm cap, of which an unknown share reached the interface (Van Elshocht et al., Journal of Vacuum Science and Technology B 27, 209, 2009). No measured shift was compared for Na.", "limits": "There is no silicon channel, gate metal or fixed charge, and the layer was put at the interface by hand. The potentials have no explicit long-range electrostatics. PET-MAD's energies favour large dipoles more than r²SCAN's do, so it probably exaggerates differences between layers. The slab's free faces can set its gap. The melt's height is fixed by an assumed volume for each oxide, which the added thickness mostly repeats.", "note": "This is one small glass. Its step scatters from glass to glass by 0.6 to 1.2 V, depending on the layer, so only the mean of many is a prediction. A state's shares are as our DFT code divides it among the atoms, and another division would give other shares.", "caution": "Some of these results are doubtful; see the notes after them.", "zero_of_the_shifts": "The blank only adds HfO₂ to HfO₂, which should shift nothing, yet its vacuum step lies 0.26 ± 0.05 V from that of the stack with no layer, for an unknown cause. So the zero of these shifts is unsure by about that much, and those from the blank were mostly more negative than the measured ones.", "threshold_shift_of_all_cells_V": {"mean": -1.34, "standard_error": 0.082, "cells": 127, "mean_from_the_stack_with_no_layer": -1.087}, "r2SCAN": {"vacuum_step_hafnia_less_silica_eV": 0.559, "slab_gap_eV": 3.367, "highest_filled_state_shares": {"O": 0.92, "Si": 0.0, "Hf": 0.06, "Na": 0.01, "Dy": 0.0}, "lowest_empty_state_shares": {"O": 0.68, "Si": 0.23, "Hf": 0.0, "Na": 0.09, "Dy": 0.0}, "threshold_shift_V": -2.13, "largest_force_left_eV_per_angstrom": 0.629, "dopants": {"Dy": {"effective_coordination_number": 5.22, "oxygen_bond_angstrom": 2.227, "share_of_its_oxygens_on_Si": 0.5, "share_of_its_oxygens_on_Hf": 0.7}, "Na": {"effective_coordination_number": 3.67, "oxygen_bond_angstrom": 2.338, "share_of_its_oxygens_on_Si": 0.76, "share_of_its_oxygens_on_Hf": 0.43}}, "Si_O_Si_bridges": 41, "oxygens_on_one_Si": 14, "O_O_bonds": 0}, "structure_from_the_learned_potentials": {"cell_angstrom": [10.5, 10.5, 28.0], "elements": "O Si Si O O Si Si O O Si O O O O O O Si Si O O O O O Si O O O O O Si O O Si Si Si O O O O O Si O Si O O Si O Si O O O O O O Si Si Si O Si O Si O O O O O Si Si Si O O O O O O O Hf O O Hf Hf O Hf O Hf O O Hf O O O Hf O O Hf O Hf O O Hf O O O O Hf O O O Hf Hf O O O Hf O Hf O Hf O O O Hf O Hf O Hf O O O Hf O O Hf O O Hf O Hf O O O Hf O O Na O O Na Na Na Na Dy O O Na Dy O O", "tags": "01110110100100100000110011110000010110001101001101000110001101001101100012212112121121211212222111121122221221122221211121122112121112212211212211111111111111", "positions_angstrom": [[3.617, 1.126, 7.19], [0.041, 2.329, 11.11], [8.052, 0.955, 11.91], [8.079, 0.699, 10.244], [2.63, 7.328, 5.363], [1.651, 4.373, 16.171], [2.84, 1.368, 11.212], [6.095, 4.151, 5.6], [3.356, 7.549, 14.809], [1.507, 3.139, 5.986], [9.418, 0.23, 5.817], [1.947, 8.339, 9.777], [2.141, 4.634, 5.747], [0.182, 6.115, 5.809], [6.076, 2.9, 9.965], [10.441, 2.784, 5.653], [6.279, 2.517, 5.79], [1.749, 6.162, 6.139], [7.219, 9.412, 6.668], [8.988, 1.961, 7.74], [1.557, 2.192, 11.748], [9.554, 1.563, 12.218], [2.459, 2.173, 5.089], [8.832, 9.543, 6.769], [2.094, 4.693, 14.68], [2.637, 10.297, 11.554], [5.978, 6.395, 10.547], [2.244, 7.729, 12.239], [9.32, 8.074, 6.373], [2.61, 7.685, 8.458], [4.846, 8.746, 6.13], [6.202, 2.205, 7.389], [6.778, 5.261, 6.59], [4.886, 7.179, 14.494], [9.443, 6.507, 6.745], [0.042, 1.27, 9.81], [6.879, 2.021, 12.216], [1.699, 2.822, 7.581], [9.465, 6.393, 8.376], [7.808, 2.2, 5.338], [8.798, 6.836, 13.293], [4.381, 8.517, 10.767], [3.26, 8.761, 5.906], [7.606, 5.939, 12.527], [5.09, 1.649, 5.074], [9.194, 1.832, 6.115], [2.894, 1.54, 9.61], [2.802, 8.715, 11.176], [9.324, 9.931, 8.268], [5.55, 4.26, 12.103], [3.969, 6.852, 8.772], [2.619, 8.9, 7.384], [6.53, 4.688, 8.09], [9.677, 7.601, 12.223], [5.645, 2.757, 11.53], [3.077, 2.262, 8.217], [6.088, 8.315, 7.036], [6.265, 6.781, 6.546], [6.067, 5.796, 12.082], [10.081, 3.752, 10.634], [3.602, 1.123, 5.559], [4.239, 1.988, 11.771], [8.343, 5.433, 6.246], [1.749, 6.509, 7.746], [7.811, 10.27, 12.984], [5.007, 6.514, 13.019], [5.746, 3.326, 8.467], [9.187, 0.89, 9.018], [5.117, 7.514, 9.742], [5.972, 8.356, 8.669], [3.092, 10.142, 5.056], [4.138, 3.494, 8.317], [2.288, 9.834, 19.244], [0.274, 7.983, 20.92], [0.323, 9.734, 22.875], [7.007, 6.272, 19.293], [1.688, 9.732, 21.4], [9.161, 10.213, 15.577], [4.006, 2.039, 18.065], [6.937, 2.726, 21.419], [8.49, 7.836, 18.895], [5.526, 0.981, 20.93], [8.743, 1.19, 18.872], [1.899, 3.013, 19.296], [9.529, 4.477, 22.511], [9.722, 5.876, 14.267], [8.381, 9.73, 22.94], [0.5, 4.592, 18.66], [1.644, 6.211, 19.319], [8.049, 4.476, 21.132], [2.052, 8.246, 17.104], [6.937, 6.227, 21.418], [3.124, 9.731, 22.935], [8.383, 6.23, 22.94], [1.688, 2.732, 21.398], [7.967, 9.759, 19.242], [2.89, 7.824, 18.78], [4.634, 8.225, 17.701], [5.711, 4.281, 17.927], [6.94, 9.728, 21.414], [4.196, 6.122, 18.967], [5.61, 2.677, 15.343], [5.567, 2.726, 22.891], [5.522, 4.475, 20.932], [1.687, 6.233, 21.4], [2.803, 7.983, 21.116], [0.616, 8.519, 14.818], [8.052, 7.978, 21.127], [9.527, 7.979, 22.51], [5.692, 6.478, 17.591], [7.445, 7.563, 17.182], [5.523, 7.972, 20.932], [8.382, 2.726, 22.944], [9.529, 0.979, 22.509], [5.568, 6.224, 22.891], [0.425, 9.476, 16.502], [0.272, 4.481, 20.919], [5.869, 1.927, 16.974], [9.88, 8.033, 17.46], [2.176, 0.28, 16.441], [0.324, 2.732, 22.876], [3.893, 4.097, 18.859], [7.096, 2.585, 19.38], [4.27, 4.48, 22.513], [5.567, 9.728, 22.882], [9.121, 6.44, 16.204], [8.057, 4.889, 16.72], [2.806, 0.98, 21.114], [9.523, 3.196, 18.85], [4.271, 7.979, 22.513], [9.385, 5.843, 18.833], [5.931, 0.025, 16.163], [2.041, 1.157, 18.235], [2.802, 4.484, 21.116], [0.323, 6.23, 22.877], [7.378, 9.66, 14.932], [0.277, 0.986, 20.918], [4.272, 0.979, 22.511], [7.882, 1.679, 17.2], [2.862, 4.636, 17.257], [8.054, 0.978, 21.124], [7.817, 4.364, 18.652], [3.125, 2.731, 22.927], [3.125, 6.233, 22.932], [4.363, 4.228, 14.654], [0.468, 5.483, 16.666], [8.144, 7.7, 14.561], [9.992, 7.996, 9.965], [10.199, 9.704, 13.195], [0.557, 4.716, 8.896], [8.335, 5.126, 9.961], [3.877, 9.378, 16.035], [0.982, 3.028, 16.786], [0.023, 0.578, 18.019], [9.559, 2.195, 15.858], [1.439, 6.774, 13.962], [5.591, 8.624, 14.536], [5.41, 6.138, 15.612]]}, "structure_after_r2SCAN": {"cell_angstrom": [10.5, 10.5, 28.0], "elements": "O Si Si O O Si Si O O Si O O O O O O Si Si O O O O O Si O O O O O Si O O Si Si Si O O O O O Si O Si O O Si O Si O O O O O O Si Si Si O Si O Si O O O O O Si Si Si O O O O O O O Hf O O Hf Hf O Hf O Hf O O Hf O O O Hf O O Hf O Hf O O Hf O O O O Hf O O O Hf Hf O O O Hf O Hf O Hf O O O Hf O Hf O Hf O O O Hf O O Hf O O Hf O Hf O O O Hf O O Na O O Na Na Na Na Dy O O Na Dy O O", "tags": "01110110100100100000110011110000010110001101001101000110001101001101100012212112121121211212222111121122221221122221211121122112121112212211212211111111111111", "positions_angstrom": [[3.617, 1.126, 7.19], [0.082, 2.361, 11.093], [8.075, 1.033, 11.912], [8.096, 0.754, 10.24], [2.63, 7.328, 5.363], [1.794, 4.499, 16.001], [2.871, 1.388, 11.216], [6.095, 4.151, 5.6], [3.401, 7.922, 14.55], [1.507, 3.139, 5.986], [9.418, 0.23, 5.817], [1.937, 8.388, 9.734], [2.141, 4.634, 5.747], [0.182, 6.115, 5.809], [6.045, 2.876, 9.958], [10.441, 2.784, 5.653], [6.279, 2.517, 5.79], [1.749, 6.162, 6.139], [7.219, 9.412, 6.668], [8.988, 1.961, 7.74], [1.59, 2.214, 11.736], [9.576, 1.645, 12.194], [2.459, 2.173, 5.089], [8.832, 9.543, 6.769], [2.281, 4.825, 14.526], [2.667, 10.317, 11.552], [6.006, 6.409, 10.501], [2.079, 7.78, 12.15], [9.32, 8.074, 6.373], [2.61, 7.685, 8.458], [4.846, 8.746, 6.13], [6.202, 2.205, 7.389], [6.778, 5.261, 6.59], [4.915, 7.43, 14.313], [9.443, 6.507, 6.745], [0.062, 1.291, 9.794], [6.924, 2.125, 12.199], [1.699, 2.822, 7.581], [9.465, 6.393, 8.376], [7.808, 2.2, 5.338], [8.784, 6.867, 13.144], [4.345, 8.498, 10.762], [3.26, 8.761, 5.906], [7.566, 5.881, 12.544], [5.09, 1.649, 5.074], [9.194, 1.832, 6.115], [2.917, 1.54, 9.61], [2.766, 8.745, 11.146], [9.324, 9.931, 8.268], [5.482, 4.309, 12.047], [3.969, 6.852, 8.772], [2.619, 8.9, 7.384], [6.53, 4.688, 8.09], [9.453, 7.597, 11.904], [5.651, 2.791, 11.533], [3.077, 2.262, 8.217], [6.088, 8.315, 7.036], [6.265, 6.781, 6.546], [6.047, 5.822, 12.034], [10.167, 3.795, 10.62], [3.602, 1.123, 5.559], [4.268, 1.984, 11.793], [8.343, 5.433, 6.246], [1.749, 6.509, 7.746], [7.837, 10.343, 12.95], [4.993, 6.629, 12.895], [5.746, 3.326, 8.467], [9.198, 0.906, 9.024], [5.114, 7.518, 9.74], [5.972, 8.356, 8.669], [3.092, 10.142, 5.056], [4.138, 3.494, 8.317], [2.413, 10.196, 18.941], [0.398, 8.358, 20.666], [0.447, 10.109, 22.621], [7.154, 6.682, 19.035], [1.813, 10.107, 21.146], [9.329, 10.381, 15.383], [4.13, 2.396, 17.804], [7.062, 3.1, 21.165], [8.594, 8.236, 18.676], [5.65, 1.355, 20.676], [8.901, 1.548, 18.635], [2.009, 3.344, 19.065], [9.654, 4.851, 22.257], [9.814, 5.998, 14.063], [8.506, 10.105, 22.687], [0.652, 4.99, 18.476], [1.789, 6.604, 19.079], [8.173, 4.85, 20.878], [2.226, 8.54, 16.848], [7.062, 6.601, 21.164], [3.248, 10.105, 22.681], [8.508, 6.605, 22.686], [1.813, 3.106, 21.144], [8.067, 10.14, 19.015], [3.066, 8.187, 18.537], [4.802, 8.545, 17.447], [5.843, 4.602, 17.733], [7.065, 10.102, 21.16], [4.348, 6.456, 18.683], [5.788, 2.969, 15.128], [5.692, 3.101, 22.637], [5.646, 4.85, 20.678], [1.812, 6.607, 21.146], [2.928, 8.358, 20.862], [0.448, 8.394, 14.876], [8.176, 8.352, 20.873], [9.652, 8.353, 22.256], [5.874, 6.791, 17.337], [7.586, 8.104, 16.85], [5.648, 8.346, 20.678], [8.506, 3.1, 22.69], [9.654, 1.354, 22.255], [5.692, 6.599, 22.637], [0.569, 9.76, 16.355], [0.396, 4.856, 20.665], [6.019, 2.22, 16.759], [10.067, 8.358, 17.396], [2.265, 0.543, 16.137], [0.449, 3.106, 22.622], [4.048, 4.442, 18.678], [7.263, 2.943, 19.122], [4.395, 4.854, 22.259], [5.691, 10.103, 22.628], [9.331, 6.84, 15.979], [8.022, 5.438, 16.565], [2.93, 1.355, 20.86], [9.685, 3.56, 18.51], [4.395, 8.354, 22.259], [9.527, 6.196, 18.622], [6.032, 0.313, 15.987], [2.169, 1.56, 17.893], [2.926, 4.859, 20.863], [0.448, 6.605, 22.623], [7.469, 9.782, 14.978], [0.401, 1.36, 20.665], [4.396, 1.353, 22.257], [8.029, 1.953, 16.958], [2.872, 4.954, 17.146], [8.179, 1.353, 20.87], [7.97, 4.745, 18.429], [3.249, 3.106, 22.673], [3.249, 6.608, 22.678], [4.481, 4.472, 14.498], [0.537, 5.576, 16.402], [8.23, 7.832, 14.369], [10.022, 8.128, 9.823], [10.034, 9.57, 13.145], [0.578, 4.77, 8.912], [8.59, 5.376, 10.244], [4.016, 9.706, 15.803], [1.282, 3.061, 16.5], [0.134, 0.846, 17.766], [9.751, 2.327, 15.578], [1.554, 6.838, 13.964], [5.708, 8.827, 14.371], [5.378, 6.387, 15.446]]}, "notes_on_the_results": {"known_limit": "Where our DFT code holds a lanthanide's 4f shell in the core, it uses pslibrary's PAW files with an added f projector. That projector was set by agreement with VASP, so a repeat in VASP isn't wholly independent. "}, "run_times": ["melt and quench of 2 cells with the learned potential PET-MAD, 64 runs (158 atoms): 2,603 to 5,170 s each on 4 vCPUs (AMD EPYC, Intel Xeon).", "r²SCAN relaxation in our DFT code, 127 runs (158 atoms): 119 to 779 s each on 16 vCPUs (AMD EPYC, Intel Xeon).", "HSE06 single point in our DFT code, 4 runs (158 atoms): 431 to 1,361 s each on 16 vCPUs (AMD EPYC, Intel Xeon)."]}